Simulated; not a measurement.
{"formula": "Sr2Pt2ZnAl", "space_group": "Ibam", "property": "optical response and colour of a metal", "method": {"name": "r²SCAN", "program": "dft", "known_error": "In our tests on 21 metals, its reflectance near 633 nm missed the measured one by 4 percentage points in the median, but by 19 to 28 in copper, TiN and AuAl₂, and in an earlier test by 38 in VN."}, "notes": ["The spectrum is that of independent particles, without local fields or spin–orbit coupling. The free electrons' damping isn't calculated, but taken as 0.1 eV. The transitions between bands are smeared by 0.1 eV, and their lifetimes, which would smooth peaks and dips, are left out.", "A reflectance is a flat surface's at normal incidence, and the colour is that of its mirror reflection in daylight. They and ε are means over polarisations. The film is free-standing and has that mean ε, and the sunlight is AM1.5G. The sphere is far smaller than the wavelength, and a value for a range is a mean over photon energy. The dip is the lowest clear local minimum from 390 to 750 nm, and its place is only rough.", "The lowest plasmon is taken as the first energy at which ε₁ rises through zero with an ε₂ under 2, or under 5 if that zero is sharp. The strongest peak of energy loss can lie far higher. Over 8 eV ε₁ often grazes zero, so the plasmon can be many eV wide, and another zero could have counted. Its energy hasn't been tested against measurement."], "values": {"unscreened_plasma_energy_of_free_electrons_eV": 4.1, "least_unscreened_plasma_energy_over_polarisations_eV": 1.75, "polarisation_of_plasmon_and_onset": "along a", "lowest_plasmon_eV": 9.94, "interband_onset_eV": null, "reflectance_percent": {"450 nm": 45, "550 nm": 63, "633 nm": 63, "650 nm": 63}, "permittivity_at_633_nm": {"ε1": -3.7, "ε2": 17}, "dip_in_reflectance": {"wavelength_nm": 420, "reflectance_percent": 41}, "interband_ε2": {"0.5 eV": 47, "0.75 eV": 30, "1 eV": 18, "1.25 eV": 18, "1.5 eV": 19, "2 eV": 17, "3 eV": 9.0, "5 eV": 3.7}, "plasmonic_quality_−ε1/ε2_at_633_nm": 0.21, "colour_CIELAB": {"L*": 83, "a*": -4, "b*": 14, "C*": 15}, "sunlight_absorbed_by_an_opaque_piece_percent": 40, "daylight_through_a_10_nm_film_percent": 30, "width_of_hyperbolic_range_eV": 0.0, "absorption_of_a_small_sphere_in_water_um2_per_um3": {"400 to 700 nm": 25, "700 to 1350 nm": 5.2}, "mean_interband_ε2_from_800_to_2500_nm": 25}, "structure": {"cell": {"a": 6.186, "b": 14.471, "c": 6.206}, "sites": [["Sr", "8j", 0.2425, 0.1706, 0], ["Pt", "8j", 0.2365, 0.4074, 0], ["Zn", "4a", 0, 0, 0.25], ["Al", "4b", 0.5, 0, 0.25]], "relaxed_in": "r²SCAN", "starting_structure": "a calculated one from the Alexandria database"}, "ground_state": {"method": "r²SCAN", "program": "dft", "energy_above_hull_meV_per_atom": 14, "magnetic_order": "none"}, "notes_on_the_results": {"notes": ["The free electrons' plasma energy is 4.10 eV (4.9 along a, 1.7 along b and 4.8 along c). The plasmon is given for light polarised along a, where the crystal conducts best. That polarisation's ε₁ first rises through zero at 6.07 eV, but with an ε₂ of 2.5 that is too damped to count as a plasmon. With such a loss a zero counts only if its width is under a fifth of its energy, and this one's width is 2.71 eV. The lowest zero that is sharp, or has little loss, is the plasmon at 9.94 eV. By axis, the lowest plasmons are: none under 8 eV (a zero at 6.07 eV is too damped) along a, 6.75 eV (a zero at 0.27 eV is too damped) along b and none under 8 eV (a zero at 6.11 eV is too damped) along c.", "For light polarised along a, the ε₂ of the transitions between bands is already over 1 at 0.3 eV, the lowest energy that is looked at, so no onset is given. A clear window, in which it stays under 1 just above the plasmon, is looked for only where the plasmon lies under 5 eV.", "At 633 nm, by axis, ε is −12 + 14i along a, 12 + 25i along b and −11 + 13i along c. Depending on the polarisation, it reflects 68% along a, 53% along b and 69% along c, a contrast of 16 points.", "Between 0.5 and 5 eV, a small sphere of it in water absorbs with its most prominent peak at 2.69 eV, where its cross-section for each volume is 42 μm² per μm³ and ε is −3.1 + 5.3i for the polarisation that absorbs most. By 5 eV that cross-section has risen further, to 103. The sphere's plasmon needs ε₁ near −3.5 and a small ε₂.", "From 0.3 eV, the lowest energy that is looked at, to 2.18 eV, ε₁ is negative for one polarisation and positive for another, and that is the widest of several such stretches. But to count as hyperbolic it has to be larger in size than ε₂ in both, and no such range is 0.05 eV wide. Within that stretch it comes nearest at 1.79 eV, where ε is −11 + 19i along a, 18 + 22i along b and −13 + 17i along c."]}, "run_times": {"this_property": ["r²SCAN single point with independent-particle optics (12 atoms, 200 k-points, 100-point k-mesh for the optics, 191 bands, k·p interpolation between the k-points): 2.6 min on 4 vCPUs (AMD EPYC)."]}}